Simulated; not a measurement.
{"reaction": "Sn(NEtMe)2 → Sn(NHMe)(NEtMe) + C2H4", "what": "Loss of an alkene from NEtMe in bis(ethylmethylamido)tin, in the gas", "ligands": {"NEtMe": "ethylmethylamido", "NHMe": "methylamido"}, "about": "Each species is calculated as one uncharged molecule in vacuum, in its lowest form found, whatever its form in a real solid, liquid or vapour. Molecules are chosen to fill series, and some have never been made.", "series": ["Loss of an alkene from NEtMe in M(NEtMe)2, in the gas", "Loss of an alkene from X in SnX2, in the gas"], "method": {"program": "The DFT code, in Gaussian basis sets, with all electrons and scalar relativity (X2C).", "structures": "Shapes, conformers and spins were searched with the learned potential OrbMol-v2. The lowest few of each spin were then relaxed in PBE0-D3(BJ), which also gave the harmonic vibrations. That used x2c-TZVPPall on C and H, and the energies' basis on other atoms.", "energies": "Single points on those structures, each with a search for lower electronic states, in x2c-TZVPPall (quadruple zeta from K on) with added diffuse functions, and with no counterpoise correction. Open shells are unrestricted, and so is a singlet where that lowers it. Each species has the spin that is lowest in ωB97M-V, which is the main method. ωB97M(2) is a double hybrid.", "CCSD(T)": "On restricted Hartree–Fock orbitals, in x2c-TZVPPall, plus MP2's change on going to x2c-QZVPPall with added diffuse functions. Hf to Hg instead have cc-pwCVTZ-PP and cc-pwCVQZ-PP, with core potentials. The valence is correlated, with any shells just under it, and the rest is frozen. It isn't extrapolated to a complete basis.", "thermal_terms": "An ideal gas at 1 bar, of rigid rotors with PBE0-D3(BJ)'s unscaled harmonic vibrations. The entropy of modes under about 100 cm⁻¹ is damped by Grimme's formula. Only one conformer counts, so entropies and free energies of floppy molecules are rough. All the methods share these terms, and the spin–orbit shift.", "charges_and_bond_orders": "Intrinsic charges and spin populations come from the DFT code's own form of intrinsic atomic orbitals, and bond orders are Wiberg–Mayer indices in similar orbitals.", "spin_orbit_coupling": "Its shift is that of self-consistent two-component PBE0, in a triple-zeta basis with spin–orbit core potentials on heavy atoms. A light degenerate radical has its first-order lowering instead, and a free F, Cl or Br atom has its hydride's shift plus that lowering (an atom's from the DFT code's built-in PBE atom)."}, "check_against_measurements": "This kind of step is unchecked, as the check had no such case. On 16 measured enthalpies of reductive elimination (of H2, CH4, SiH4 or a halogen, mostly from groups 13 and 14), ωB97M-V is off by a mean of 11 kJ/mol (3.7%), and passes the marks that were set beforehand.", "check_of_the_search": "Of 139 random reactions that were searched again, with 2.5 times the effort and other random starts, 0 of 263 species and 2 of 32 saddles came out over 4 kJ/mol lower. The largest fall in a barrier was 41 kJ/mol (13%). The reaction enthalpies moved by a mean of 0.1 kJ/mol (0.04%). That leaves out 1 whose repeat hadn't ended.", "products_less_reactants": {"enthalpy_at_298_K_kJ_per_mol": {"ωB97M-V": 70.2, "PBE0-D3(BJ)": 84.1, "r²SCAN-D4": 76.8, "ωB97M(2)": 74.2, "CCSD(T)": 69.8}, "agreement": "The 5 values agree on its sign. They span 14 kJ/mol, or 20% of ωB97M-V's.", "its_parts_kJ_per_mol": {"ωB97M-V electronic energy": 80.7, "spin–orbit shift": 0.0, "PBE0-D3(BJ) zero-point energy": -14.4, "heating to 298 K": 3.8}, "PBE0-D3(BJ)_entropy_at_298_K_J_per_mol_K": 178, "ωB97M-V_Gibbs_energy_at_1_bar_kJ_per_mol": {"298 K": 17, "500 K": -20, "700 K": -57}, "D3(BJ)_dispersion's_part_of_PBE0's_value_kJ_per_mol": 12.6}, "barrier": {"path": "One step, in the reactant's spin, in which a hydrogen moves from the alkyl group's second carbon to the ligand's donor atom, whose bond to that group breaks. No other mechanism was searched, and one may be faster.", "search": "It's the lowest found in 40 tries with the learned potential OrbMol-v2, refined in PBE0-D3(BJ). Only the potential's own saddle, which lies close by, was followed downhill to both sides.", "check_against_measurements": "This kind of step is unchecked, as the check had no such case. A check on 9 measured activation energies (of β-hydride elimination from alkyls of B, Al and Ga, and of the decay of SiH4, Si2H6 and GeH4) missed its marks, as only 5 gave a saddle in PBE0. With ωB97M-V added for such saddles, 9 of the same cases give one, and ωB97M-V is off by a mean of 10 kJ/mol (6.3%), and most on Si2H6, whose saddle lies under its products. Its changes between like molecules are 83% off, and too few are clear for a verdict.", "from_the_separate_reactants_to_the_saddle_without_tunnelling": {"enthalpy_at_298_K_kJ_per_mol": {"ωB97M-V": 266.6, "PBE0-D3(BJ)": 256.8, "r²SCAN-D4": 251.7, "ωB97M(2)": 267.3, "CCSD(T)": 261.5}, "agreement": "The 5 values agree on its sign. They span 16 kJ/mol, or 6% of ωB97M-V's.", "its_parts_kJ_per_mol": {"ωB97M-V electronic energy": 282.6, "spin–orbit shift": -0.3, "PBE0-D3(BJ) zero-point energy": -15.1, "heating to 298 K": -0.6}, "PBE0-D3(BJ)_entropy_at_298_K_J_per_mol_K": 1, "ωB97M-V_Gibbs_energy_at_1_bar_kJ_per_mol": {"298 K": 266, "500 K": 265, "700 K": 265}, "D3(BJ)_dispersion's_part_of_PBE0's_value_kJ_per_mol": -5.0}, "saddle_in_PBE0-D3(BJ)": {"imaginary_wavenumber_cm⁻¹": 1096, "breaking": [{"bond": "C–H", "length_Å": 1.686, "order": 0.3}, {"bond": "N–C", "length_Å": 1.529, "order": 0.9}], "forming": [{"bond": "N–H", "length_Å": 1.159, "order": 0.56}], "moving_hydrogen's_intrinsic_charge_e": 0.26, "centre's_intrinsic_charge_e": 0.67, "atoms_Å": "Sn 0.000 0.000 0.000; C 0.442 2.263 3.437; C 0.125 0.832 3.027; N -0.612 0.723 1.781; C -1.972 1.209 1.875; H 1.037 2.760 2.669; H -0.459 2.854 3.609; H 1.021 2.262 4.362; H -0.462 0.351 3.822; H 1.058 0.274 2.948; H -2.509 1.042 0.937; H -2.520 0.688 2.671; H -2.018 2.282 2.090; C 3.562 0.338 2.220; C 2.925 0.754 0.927; N 2.032 -0.456 0.653; C 2.710 -1.417 -0.225; H 2.364 -0.741 1.726; H 3.355 1.000 3.061; H 4.629 0.130 2.158; H 2.284 1.640 0.997; H 3.591 0.896 0.070; H 2.869 -1.006 -1.224; H 2.126 -2.334 -0.314; H 3.681 -1.667 0.214"}}, "rates": {"method": "Transition-state theory for this one path, with no tunnelling or recrossing. It's capped where the step or its reverse would outrun the collisions of hard spheres 5 Å across. It's the forward rate alone, in the high-pressure limit, so a small molecule at a reactor's pressure can be far slower, and a surface far faster. The rates aren't checked against measurements, and an error of 10 kJ/mol changes one 8-fold at 300 °C. The methods share their entropies, whose error can be tenfold too, and isn't in the spread.", "200 °C": {"log10_of_the_rate_per_s": {"ωB97M-V": -16.3, "PBE0-D3(BJ)": -15.3, "r²SCAN-D4": -14.7, "ωB97M(2)": -16.4, "CCSD(T)": -15.8}, "spread_across_methods_in_powers_of_ten": 1.7, "in_ωB97M-V": {"set_by": "the saddle", "ΔH_kJ_per_mol": 267, "log10_of_the_prefactor_of_exp(−ΔH/RT)_per_s": 13.1}}, "300 °C": {"log10_of_the_rate_per_s": {"ωB97M-V": -11.1, "PBE0-D3(BJ)": -10.2, "r²SCAN-D4": -9.7, "ωB97M(2)": -11.2, "CCSD(T)": -10.6}, "spread_across_methods_in_powers_of_ten": 1.4, "in_ωB97M-V": {"set_by": "the saddle", "ΔH_kJ_per_mol": 267, "log10_of_the_prefactor_of_exp(−ΔH/RT)_per_s": 13.2}}, "400 °C": {"log10_of_the_rate_per_s": {"ωB97M-V": -7.4, "PBE0-D3(BJ)": -6.6, "r²SCAN-D4": -6.2, "ωB97M(2)": -7.4, "CCSD(T)": -7.0}, "spread_across_methods_in_powers_of_ten": 1.2, "in_ωB97M-V": {"set_by": "the saddle", "ΔH_kJ_per_mol": 267, "log10_of_the_prefactor_of_exp(−ΔH/RT)_per_s": 13.3}}}, "species": [{"species": "Sn(NEtMe)2", "name": "bis(ethylmethylamido)tin", "formula": "C6H16N2Sn", "spin": "singlet", "spins_tried": ["singlet", "triplet"], "starts_relaxed": {"by the learned potential": 38, "by DFT, until clearly higher": 6}, "in_PBE0-D3(BJ)": {"bonds_to_the_centre": [{"ligand": "NEtMe", "count": 2, "distances_Å": {"Sn–N": 2.044}, "bond_order": 0.98, "relaxed_force_constant_N_per_m": 270, "ligand's_intrinsic_charge_e": -0.33}], "angles_degrees": {"N–Sn–N": [99]}, "centre's_charge_e": {"intrinsic": 0.66, "Bader": 1.08}, "dipole_moment_D": 0.39, "highest_filled_level_eV": -5.7, "orbital_gap_eV": 4.24, "zero_point_energy_kJ_per_mol": 577.5, "entropy_at_298_K_J_per_mol_K": 473, "strongest_harmonic_infrared_bands_[cm⁻¹,km/mol]": [[1020, 162], [1233, 102], [2965, 200], [2974, 206], [3121, 155]], "atoms_Å": "Sn 0.000 0.000 0.000; C -3.721 -1.250 0.982; C -2.631 -0.287 1.433; N -1.292 -0.824 1.352; C -1.004 -1.822 2.349; H -3.561 -1.549 -0.055; H -3.734 -2.153 1.596; H -4.706 -0.783 1.059; H -2.841 0.033 2.466; H -2.685 0.618 0.814; H 0.065 -2.028 2.388; H -1.311 -1.470 3.344; H -1.518 -2.778 2.175; C 3.764 -1.430 0.394; C 2.656 -1.265 -0.637; N 1.331 -1.545 -0.134; C 1.081 -2.944 0.100; H 3.808 -2.453 0.771; H 3.597 -0.764 1.243; H 4.737 -1.196 -0.044; H 2.678 -0.235 -1.014; H 2.871 -1.914 -1.501; H 1.392 -3.540 -0.770; H 0.018 -3.123 0.258; H 1.617 -3.345 0.972"}}, {"species": "Sn(NHMe)(NEtMe)", "name": "(ethylmethylamido)(methylamido)tin", "formula": "C4H12N2Sn", "spin": "singlet", "spins_tried": ["singlet", "triplet"], "starts_relaxed": {"by the learned potential": 38, "by DFT, until clearly higher": 5}, "in_PBE0-D3(BJ)": {"bonds_to_the_centre": [{"ligand": "NHMe", "count": 1, "distances_Å": {"Sn–N": 2.028}, "bond_order": 1.01, "relaxed_force_constant_N_per_m": 286, "ligand's_intrinsic_charge_e": -0.34}, {"ligand": "NEtMe", "count": 1, "distances_Å": {"Sn–N": 2.039}, "bond_order": 0.99, "relaxed_force_constant_N_per_m": 277, "ligand's_intrinsic_charge_e": -0.32}], "angles_degrees": {"N–Sn–N": [96]}, "centre's_charge_e": {"intrinsic": 0.67, "Bader": 1.09}, "dipole_moment_D": 0.64, "highest_filled_level_eV": -5.86, "orbital_gap_eV": 4.56, "zero_point_energy_kJ_per_mol": 428.9, "entropy_at_298_K_J_per_mol_K": 433, "strongest_harmonic_infrared_bands_[cm⁻¹,km/mol]": [[1024, 96], [1135, 99], [2975, 117], [2984, 110], [2995, 119]], "atoms_Å": "Sn 0.000 0.000 0.000; C -1.344 -1.665 -2.233; N -0.121 -1.260 -1.584; H -1.374 -1.384 -3.293; H -2.199 -1.180 -1.753; H -1.516 -2.747 -2.174; H 0.697 -1.692 -1.986; C 3.450 -1.925 -0.402; C 2.952 -0.556 -0.851; N 2.037 0.070 0.072; C 2.687 0.721 1.181; H 3.960 -1.863 0.561; H 4.153 -2.343 -1.126; H 2.613 -2.618 -0.294; H 2.471 -0.648 -1.830; H 3.814 0.109 -1.007; H 3.384 1.499 0.838; H 1.950 1.203 1.829; H 3.260 0.026 1.809"}}, {"species": "C2H4", "name": "ethylene", "formula": "C2H4", "smiles": "C=C", "spin": "singlet"}], "run_times": ["search over shapes, conformers and spins, with the learned potential OrbMol-v2, 3 runs (6 to 25 atoms): 14 to 171 s each on 4 vCPUs (AMD EPYC).", "PBE0-D3(BJ) relaxations and vibrations, in the DFT code, 2 runs (19 to 25 atoms): 569 to 888 s each on 8 vCPUs (AMD EPYC).", "single points in four functionals, with PBE0's charges and bond orders, in the DFT code, 3 runs (19 to 25 atoms): 162 to 475 s each on 8 vCPUs (AMD EPYC, Intel Xeon).", "PBE0-D3(BJ) relaxations and vibrations, in the DFT code (6 atoms): 10 s on 4 vCPUs (AMD EPYC).", "single points in four functionals, with PBE0's charges and bond orders, in the DFT code (6 atoms): 17 s on 4 vCPUs (AMD EPYC).", "PBE0 single points without and with spin–orbit coupling, in the DFT code, 3 runs (19 to 25 atoms): 15 to 39 s each on 8 vCPUs (AMD EPYC).", "CCSD(T) in a triple-zeta basis, and MP2 in a quadruple-zeta one, in the DFT code, 2 runs (25 atoms): 24 to 27 s each on one H200.", "CCSD(T) in a triple-zeta basis, and MP2 in a quadruple-zeta one, in the DFT code (19 atoms): 347 s on 16 vCPUs (AMD EPYC).", "PBE0 single points without and with spin–orbit coupling, in the DFT code (6 atoms): 3 s on 4 vCPUs (AMD EPYC).", "CCSD(T) in a triple-zeta basis, and MP2 in a quadruple-zeta one, in the DFT code (6 atoms): 5 s on 4 vCPUs (AMD EPYC).", "search for the saddle point, with the learned potential OrbMol-v2 (25 atoms): 1,267 s on 4 vCPUs (AMD EPYC).", "PBE0-D3(BJ) saddle search and vibrations, in the DFT code (25 atoms): 286 s on 8 vCPUs (AMD EPYC)."]}